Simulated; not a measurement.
{"formula": "Ba3Fe2HfO9", "space_group": "P-3m1", "property": "magnetic ordering temperature, exchange couplings and magnons", "method": {"name": "r²SCAN linear response, with a classical Monte Carlo", "program": "The DFT code and UppASD 6.0.2"}, "notes": ["The spins are turned slightly, with all the electrons free to relax, and the energy is mapped on E = −Σ J e·e over pairs of unit vectors, so a positive J favours parallel spins.", "The response leaves out the U with which the crystal was relaxed.", "The Curie–Weiss temperature is much rougher than an ordering temperature, and can have the wrong sign where couplings compete.", "A coupling's neighbours are the number of such pairs that an atom of its first site has, on average.", "An element's sites are numbered as they come in the structure.", "The values leave out spin–orbit coupling.", "The remaining notes are on the crystal's structure and ground state.", "r²SCAN+U can choose the wrong magnetic order, or give one to a crystal that really has none."], "caution": "Some of these results are doubtful; see the notes after them.", "values": {"curie_temperature_K": 369, "mean_field_temperature_K": 666, "curie_weiss_temperature_K": 666, "model_keeps_the_order": true, "magnon_bandwidth_meV": 183, "spin_wave_stiffness_meV_Å2": 205, "exchange_stiffness_pJ_per_m": 3.3, "mean_spins_with_what_they_induce_μB": {"Fe": 4.0}, "chief_couplings": [{"pair": "Fe–Fe", "distance_Å": 4.02, "neighbours": 3, "J_meV": 57.1}, {"pair": "Fe–Fe", "distance_Å": 5.7, "neighbours": 9, "J_meV": -1.9}, {"pair": "Fe–Fe", "distance_Å": 8.07, "neighbours": 3, "J_meV": 6.6}]}, "structure": {"cell": {"a": 5.7, "c": 6.978}, "sites": [["Ba", "1a", 0, 0, 0], ["Ba", "2d", "1/3", "2/3", 0.3255], ["Fe", "2d", "1/3", "2/3", 0.8343], ["Hf", "1b", 0, 0, 0.5], ["O", "3e", 0.5, 0, 0], ["O", "6i", 0.1711, 0.8289, 0.673]], "relaxed_in": "r²SCAN+U (U = 2.5 eV on Fe)", "starting_structure": "a calculated one from the Alexandria database"}, "ground_state": {"method": "r²SCAN+U", "program": "dft", "energy_above_hull_meV_per_atom": 46, "magnetic_order": "ferromagnetic"}, "notes_on_the_results": {"notes": ["An oxide or a halide without a gap is often a false metal, whose couplings can be far from the real crystal's.", "In this calculation it is a metal. The moment on O2 (0.11 μB) counts as induced, and not as a spin. Induced moments are by Hirshfeld's partitioning.", "All of one atom's couplings add up to: Fe +172 meV. The model fades them out between 12 and 24 Å, and each sum is of the faded ones, though the chief couplings are given whole.", "In the model this order is stable against every small turn, so no spiral, canting or other order lies lower.", "The magnons are from linear spin-wave theory without anisotropy. Their stiffness is the geometric mean of three principal values that run from 130 to 260 meV Å². The higher magnons would be broadened by the electrons' spin flips.", "The response is on a k-mesh of 525 points, with a smearing of 0.1 eV.", "A metal's distant couplings converge slowly. In our test on 142 metals of up to 16 atoms, by the force theorem, a k-mesh 1.5 times as fine, with the couplings faded out by 36 Å, changed the mean-field temperature by a median 1%. It changed those stiffnesses and magnon speeds that we would give as values by a median 3%, and one in ten by over 14%, and it reversed the order's stability against small turns in 9 of the metals.", "The remaining notes are on the crystal's structure and ground state.", "The Fe ions lie on a symmetry axis and, by a rough count from the net moment, may have their d level partly filled, and no run started from a Jahn–Teller distortion that alternates from ion to ion. So r²SCAN+U could have missed a gap that needs such a distortion, or an order of the orbitals or charges.", "The crystal comes out as a metal with its U, which suits insulators: a U favours moments, and an order of charges or orbitals that would open a gap can be missed."]}, "run_times": {"this_property": ["r²SCAN single point (15 atoms, 100 k-points, spin-polarised, light settings): 14 s on 4 vCPUs (AMD EPYC).", "r²SCAN single point with exchange couplings (15 atoms, 525 k-points, spin-polarised): 8.5 min on 4 vCPUs (Intel Xeon).", "UppASD, classical Heisenberg Monte Carlo temperature scan with the model's ground state and spin waves (2 spins and 594 couplings per cell, supercells of some thousands of spins): 3.9 min on 2 vCPUs (AMD EPYC).", "Together these used 43 vCPU-minutes."]}}